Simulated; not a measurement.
{"formula": "CrRuPt2", "space_group": "P4/mmm", "property": "Mössbauer parameters", "of": {"nucleus": "99Ru"}, "method": {"name": "r²SCAN", "program": "dft", "known_error": "In our tests its isomer shifts missed 11 measured ones by 0.06 mm/s on average, of a range of 1.9."}, "notes": ["The parameters are for atoms at rest. Velocities are for the γ ray of 89.4 keV. The coupling is eQVzz, for the excited level's tabulated quadrupole moment Q of +231 mb (Stone, IAEA, INDC(NDS)-0833, 2021).", "The hyperfine field rests on the calculated magnetic order, leaves out its orbital and dipolar parts, which can be as large, and isn't given as a value. In our tests on two oxides, with parallel spins, it was 0.9 and 2.9 times the measured one.", "The isomer shift is against Ru metal, from the density at the nucleus by a straight line that is fitted to the measured shifts of 11 sites. Four of those are complex ions, which we calculated in salts of our own choice. We haven't compared this nucleus's calculated couplings with measured ones.", "Spin–orbit coupling is left out, which can move the gradients at and beside Pt. In our tests it moved some heavy elements' by next to nothing, and Bi's in Bi₂Se₃ by over half.", "The gradients are those of the magnetic state, whose order, uneven filling of the orbitals or slight distortion can give a site a gradient or an asymmetry that the structure's symmetry forbids.", "The remaining notes are on the crystal's structure and ground state.", "r²SCAN puts the magnetic metals Cr, Fe and Co too low in energy beside many of their compounds, so one that has been made can seem unstable, most of all where that element is among its competing phases.", "The magnetic orders were compared without spin–orbit coupling, which is strong on Ru, and can change which is lowest.", "r²SCAN can give a metal moments that are too large, or that the real one lacks, and can choose the wrong order."], "structure": {"cell": {"a": 3.838, "c": 3.878}, "sites": [["Cr", "1a", 0, 0, 0], ["Ru", "1c", 0.5, 0.5, 0], ["Pt", "2e", 0, 0.5, 0.5]], "relaxed_in": "r²SCAN", "starting_structure": "a calculated one from the Alexandria database"}, "values": {"sites": {"Ru": {"isomer_shift_mm_per_s": -0.25, "quadrupole_coupling_mm_per_s": -0.1, "Vzz_1e21_V_per_m2": -1.3, "asymmetry": 0, "Vzz_axis": "along c", "contact_hyperfine_field_T": null}}}, "ground_state": {"method": "r²SCAN", "program": "dft", "energy_above_hull_meV_per_atom": 126, "magnetic_order": "ferrimagnetic"}, "notes_on_the_results": {"notes": ["At Ru the calculation gives a contact hyperfine field of −4.2 T, counted as positive along the crystal's net spin moment.", "By Löwdin's projections, Ru's d orbitals hold 7.28 electrons, and dxy + dx²−y² − (dxz + dyz)/2 − dz² is +0.09, with z along the axis of Vzz. These counts move charge from anions to cations, so they compare only between sites with like neighbours, and to about 0.03 electron. A positive imbalance makes Vzz more positive, but uneven p orbitals, which aren't counted, often outweigh it."]}, "run_times": {"this_property": ["r²SCAN single point with electric field gradients, 2 runs (4 atoms, spin-polarised): 40 s (6,750 k-points) and 88 s (17,640 k-points) on 16 vCPUs (AMD EPYC).", "r²SCAN single point (4 atoms, 3,456 k-points, spin-polarised): 82 s on 4 vCPUs (AMD EPYC).", "Together these used 40 vCPU-minutes."]}}